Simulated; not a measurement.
{"formula": "Cs2KVF6", "space_group": "R-3m", "property": "surface energy and band edges", "of": {"face": "(0 1 -1 2)", "terminations": ["F, with 2 Cs at 0.31 Å beneath it as cut", "KVF4, with F at 1.95 Å beneath it as cut"]}, "method": {"name": "r²SCAN+U (U = 1 eV on V) on a slab, with HSE06 for the band edges that are marked so", "program": "dft", "known_error": "Magnets with a gap are untested, and on ten faces of other crystals ionisation energies were on average 0.8 eV too low in r²SCAN and 0.4 eV off in HSE06, and up to 1.7 and 1.1 too low. No slab in those tests had a U."}, "notes": ["The slab was started in the crystal's magnetic order, and no other was tried at the face.", "The band edges are the crystal's own, and leave out the face's states in the gap, which either side may hold.", "The moments are sizes, for each element's outermost atoms, however deep those lie. Each is within a sphere whose radius is about 0.4 of its atom's shortest bond, so a change in that bond at the face changes the value by that alone.", "The cut breaks 19.6 Cs–F (3.21 to 3.23 Å), 2.4 K–F (2.57 Å) and 2.4 V–F (1.95 Å) bonds per nm², for the two new faces together.", "The slab's two sides differ, so its energy and stress are their means, and any pair of numbers is in the order of the terminations.", "The slab is bare and stoichiometric. A learned potential (PET-OMat) chose its cut and starting positions, from which r²SCAN+U relaxed it, with its middle held. A reconstruction may have been missed.", "The remaining notes are on the crystal's structure and ground state.", "In our tests on five chlorides and bromides, the gap in r²SCAN with a U was up to 1.5 eV too narrow. We have tested no fluoride, whose gap may be several eV too narrow.", "r²SCAN+U can choose the wrong magnetic order, or give one to a crystal that really has none.", "With a U, an order of the d orbitals can distort a crystal far more than it really does."], "caution": "Some of these results are doubtful; see the notes after them.", "values": {"mean_surface_energy_J_per_m2": 0.42, "ionisation_energy_eV": [3.78, 4.09], "electron_affinity_eV": [1.92, 2.23], "ionisation_energy_hse06_eV": [4.81, 5.1], "electron_affinity_hse06_eV": [1.13, 1.42], "empty_surface_states_below_conduction_bottom_eV": 0.18, "mean_tensile_surface_stress_averaged_over_directions_N_per_m": 0.4, "outer_atoms_move_out_from_slab_middle_A": [{"F": -0.05}, {"F": -0.05, "V": -0.15, "K": 0.13}], "moment_within_spheres_of_topmost_atoms_μB": [{"V": 1.54}, {"V": 1.51}], "their_moment_within_spheres_in_the_crystal_μB": [{"V": 1.55}, {"V": 1.55}]}, "structure": {"cell": {"a": 6.385, "c": 15.72}, "sites": [["Cs", "6c", 0, 0, 0.2492], ["K", "3a", 0, 0, 0], ["V", "3b", 0, 0, 0.5], ["F", "18h", 0.144, 0.856, 0.5719]], "relaxed_in": "r²SCAN+U (U = 1 eV on V)", "starting_structure": "a measured one from the Crystallography Open Database", "slab": {"atoms": 50, "thickness_A": 22.6, "surface_cell": {"a": 6.39, "b": 6.41, "gamma": 90.0}}}, "ground_state": {"method": "r²SCAN+U", "program": "dft", "energy_above_hull_meV_per_atom": 0, "magnetic_order": "ferromagnetic", "kind_of_order_is_decided_in_this_method": false}, "notes_on_the_results": {"notes": ["In HSE06 the crystal and the slab may have their open shells in different states, so its band edges are less sure.", "In the slab's middle, the orbitals that have a U started from the crystal's own filling. Near its faces they went on from a thinner slab's, which had started from that too. The free atoms were slightly shaken. Some or all of the outer V ions ended in another filling than the crystal's. The outer ions' other fillings weren't searched, and one may lie lower.", "Another cut of this face gives 0.41 J/m².", "The remaining notes are on the crystal's structure and ground state.", "The crystal's structure is within 0.1 Å of space group Fm-3m.", "The crystal's relaxation began in space group Fm-3m with 10 atoms in the primitive cell, and didn't keep that symmetry.", "The magnetic order is undecided, since the lowest states are too close to rank with confidence."]}, "run_times": {"this_property": ["The learned potential PET-OMat, first guess at the structure, which DFT may not use (10 atoms): 9 s on 4 vCPUs (AMD EPYC).", "The learned potential PET-OMat, screening and relaxations of candidate slabs, 3 runs (at most 96 atoms): from 64 s (1 face) to 4.2 min (7 faces) on 16 vCPUs (AMD EPYC), summing to 6.8 min.", "r²SCAN+U relaxation in a fixed cell, 11 runs (spin-polarised): from 24 s (20 atoms, 40 k-points, 5 steps) to 5.5 min (50 atoms, 9 k-points, cell with vacuum, 6 steps) on 16 vCPUs, summing to 26 min.", "r²SCAN+U single point, 2 runs (10 atoms, 96 k-points, spin-polarised): 26 to 37 s each on 4 vCPUs (Intel Xeon).", "r²SCAN+U single point, 14 runs (spin-polarised): from 11 s (30 atoms, 4 k-points, cell with vacuum) to 2.6 min (60 atoms, 12 k-points, cell with vacuum) on 16 vCPUs, summing to 15 min.", "r²SCAN+U single point with band energies, 4 runs (spin-polarised, cell with vacuum): from 85 s (60 atoms, 8 k-points, bands at 17 k-points) to 3.7 min (50 atoms, 16 k-points, bands at 20 k-points) on 16 vCPUs, summing to 10 min.", "r²SCAN+U single point with band energies (10 atoms, 50 k-points, bands at 1 k-point, spin-polarised): 12 s on 4 vCPUs (Intel Xeon).", "HSE06 single point with band energies (10 atoms, 50 k-points, bands at 1 k-point, spin-polarised): 23 s on 16 vCPUs (Intel Xeon).", "HSE06 single point, with its SCF unconverged, 2 runs (40 atoms, 4 k-points, spin-polarised, cell with vacuum): 9.8 to 14 min each on 16 vCPUs (Intel Xeon).", "HSE06 single point, 4 runs (4 k-points, spin-polarised, cell with vacuum): from 5.4 min (30 atoms) to 2.3 h (40 atoms) on 16 vCPUs, summing to 3.6 h.", "Together these used 80 vCPU-hours.", "These runs were for 4 cuts of its faces together."]}}